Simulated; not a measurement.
{"formula": "Ag2CdPdCl6", "space_group": "P1", "property": "relaxed structure and formation energy", "method": {"name": "r²SCAN+rVV10", "program": "dft"}, "notes": ["A learned potential took the relaxation's first steps, and DFT finished it. No distortion of lower symmetry was looked for, except any that an order of spins or orbitals brings, so the crystal may be unstable against one.", "The hull is built from a list of measured and predicted phases of these elements, in the same method. Most of those were relaxed by a learned potential and then loosely by DFT, which in a few left the potential's cell as it was.", "In our tests the cohesive energies of 22 transition metals missed by 0.4 eV per atom on average, and a compound carries its elements' errors in proportion.", "A label such as Ag1 counts that element's sites, in the structure's order.", "Our list of phases has no other structure of this formula, so none was compared.", "r²SCAN+rVV10 puts Cu's and Ag's filled d levels too high, so such a compound's gap is typically 1 to 2 eV too narrow, and can close."], "structure": {"cell": {"a": 6.231, "b": 6.684, "c": 6.944, "alpha": 114.81, "beta": 114.57, "gamma": 90.79}, "sites": [["Ag", "1a", 0, 0, 0], ["Ag", "1a", 0.479, 0.4878, 0.9915], ["Cd", "1a", 0.692, 0.0928, 0.4269], ["Pd", "1a", 0.1846, 0.5873, 0.4175], ["Cl", "1a", 0.1109, 0.347, 0.5565], ["Cl", "1a", 0.2635, 0.816, 0.2679], ["Cl", "1a", 0.4073, 0.3509, 0.2621], ["Cl", "1a", 0.6021, 0.8729, -0.003], ["Cl", "1a", 0.7793, 0.296, 0.8527], ["Cl", "1a", 0.9539, 0.8127, 0.564]], "relaxed_in": "r²SCAN+rVV10", "before_relaxation": {"source": "a calculated one from the Alexandria database", "space_group": "P1", "cell": {"a": 6.305, "b": 6.848, "c": 7.108, "alpha": 114.02, "beta": 111.67, "gamma": 90.04}, "sites": [["Ag", "1a", 0, 0, 0], ["Ag", "1a", 0.435, 0.4813, 0.9584], ["Cd", "1a", 0.6818, 0.075, 0.4277], ["Pd", "1a", 0.1716, 0.5708, 0.4079], ["Cl", "1a", 0.0897, 0.3447, 0.554], ["Cl", "1a", 0.2597, 0.7872, 0.2538], ["Cl", "1a", 0.374, 0.319, 0.2355], ["Cl", "1a", 0.6324, 0.8666, 0.0273], ["Cl", "1a", 0.7337, 0.2635, 0.8272], ["Cl", "1a", 0.9693, 0.8173, 0.5789]]}}, "values": {"formation_energy_eV_per_atom": -0.856, "energy_above_hull_meV_per_atom": 55, "cohesive_energy_eV_per_atom": 2.85, "band_gap_eV": 1.14, "gap_is_direct": false, "least_direct_gap_eV": 1.3, "density_g_per_cm3": 4.62, "volume_Å3_per_atom": 23.24, "magnetic_order": "none", "dimensions_of_bonding": 3, "is_polar": true, "nearest_neighbours_Å": {"Pd–Cl": 2.32, "Cd–Cl": 2.48, "Ag–Cl": 2.57}, "neighbours": {"Ag1": "6 Cl (5 at 2.60 to 2.77 and 1 at 3.32 Å) [AgCl₆ octahedron, uneven bonds, angles 65 to 114°; 1 more Cl at 3.86 Å]", "Ag2": "5 Cl (4 at 2.57 to 2.66 and 1 at 3.00 Å) [distorted AgCl₅ square pyramid; 1 more Cl at 3.47 Å]", "Cd": "6 Cl at 2.48 to 2.74 Å [CdCl₆ octahedron, uneven bonds, angles 83 to 99°]", "Pd": "6 Cl (4 at 2.32 to 2.34 and 2 at 3.28 to 3.36 Å) [PdCl₄ square]", "Cl1 and Cl2": "1 Pd at 2.32 Å, 2 Ag (1 at 2.66 to 2.67 and 1 at 3.00 to 3.32 Å) and 1 Cd at 2.67 to 2.73 Å", "Cl3": "1 Pd at 2.34 Å, 2 Ag at 2.59 and 2.77 Å and 1 Cd at 2.74 Å", "Cl4": "1 Cd at 2.51 Å and 2 Ag at 2.60 and 2.66 Å", "Cl5": "1 Cd at 2.48 Å, 2 Ag at 2.57 and 2.73 Å and 1 Pd at 3.28 Å", "Cl6": "1 Pd at 2.32 Å, 1 Ag at 2.63 Å and 1 Cd at 2.71 Å"}, "shortest_distances_of_other_pairs_Å": {"Ag–Pd": 3.56, "Ag–Cd": 3.68}, "lowest_mixture_of_other_formulas": [{"formula": "AgCl", "space_group": "Fm-3m", "share_of_atoms": 0.4, "formation_energy_eV_per_atom": -0.673, "structure_is_from": "the Materials Project"}, {"formula": "CdCl2", "space_group": "R-3m", "share_of_atoms": 0.3, "formation_energy_eV_per_atom": -1.429, "structure_is_from": "the Materials Project"}, {"formula": "PdCl2", "space_group": "P2_1/c", "share_of_atoms": 0.3, "formation_energy_eV_per_atom": -0.712, "structure_is_from": "the Materials Project"}], "energy_above_that_mixture_meV_per_atom": 55}, "notes_on_the_results": {"notes": ["Through its 6 Cl, Ag1 shares a face with 1 Pd, edges with 3 Cd, and corners with 5 Ag (Ag–Cl–Ag 107 to 136°) and 3 Pd. Through its 5 Cl, Ag2 shares edges with 1 Cd and 2 Pd, and corners with 5 Ag (Ag–Cl–Ag 107 to 136°), 3 Cd and 1 Pd. Through its 6 Cl, Cd shares edges with 4 Ag, and corners with 3 Ag and 6 Pd. Through its 6 Cl, Pd shares a face with 1 Ag, edges with 2 Ag, and corners with 4 Ag and 6 Cd.", "The formation energy is relative to fcc Ag, hcp Cd, fcc Pd (ferromagnetic in r²SCAN+rVV10, unlike the real metal; the moments lower that metal by about 10 meV per Pd atom) and Cl₂ molecules.", "No lower state came from starting with parallel or opposed spins.", "The band gap is indirect, from Γ to the zone-boundary point k = (0, 0.5, −0.5). The least direct gap lies at a point near k = (0.15, 0.61, −0.41). Here k is in the reciprocal axes of the conventional cell."], "on_the_method": {"known_error": "On compounds with a large volume per atom in our tests, it missed measured formation enthalpies by 0.06 eV per atom and volumes by 1.7% on average. Its competing phases and elements may have used any of our builds. Put on one zero, their energies agreed within 0.13 meV per atom in nine of ten, but about one magnetic run in fifty ended in another state."}}, "run_times": {"relaxation_and_ground_state": ["The learned potential PET-MAD, first guess at the structure, which DFT may not use (10 atoms): 22 s on 4 vCPUs (Intel Xeon).", "r²SCAN+rVV10 single point, 2 runs (10 atoms): 10 s (45 k-points, spin-polarised) and 18 s (180 k-points) on 16 vCPUs (Intel Xeon).", "r²SCAN+rVV10 single point, 2 runs (10 atoms, 36 k-points, light settings): 6 s and 15 s (spin-polarised) on 4 vCPUs.", "r²SCAN+rVV10 relaxation (10 atoms, 45 k-points, 7 steps): 17 s on 16 vCPUs (Intel Xeon).", "r²SCAN+rVV10 single point with band energies (10 atoms, 48 k-points, bands at 160 k-points): 12 s on 16 vCPUs (Intel Xeon).", "r²SCAN+rVV10 single point with band energies, 2 runs (10 atoms, 48 k-points): 10 s (bands at 29 k-points) and 29 s (bands at 15 k-points) on 4 vCPUs.", "Together these used 21 vCPU-minutes."]}}